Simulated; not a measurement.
{"formula": "C14H24N2O16S2", "space_group": "P-1", "property": "orbital make-up of the electronic states", "method": {"name": "r²SCAN+rVV10, with Löwdin's projections of the states", "program": "our DFT code", "known_error": "In our tests on 61 crystals, our DFT code and VASP agreed within 0.05 eV on a centre and 1 point on a share nine times in ten, but another choice of orbitals often changes a share by 10 to 60% of itself, and typically moves a centre by 0.1 eV, or by 0.3 for an early metal's d and 0.7 for a metal's p."}, "notes": ["Our DFT code projects the states on free atoms' orbitals, made orthogonal by Löwdin's method, and our own script averages over energy, so counts and shares are approximate.", "A shell's centre is the mean energy of the middle 80% of its filled states, over all its element's atoms, and its marks are the means around their 10% and 90% points. Its count includes its share of the bonds, so a formally empty shell has one too.", "Energies are from the valence-band top, and states are counted down to −12 eV. A shell may have gaps between its marks, so its centre is a mean and needn't be a level. Weight in a distant band can pull a mark far out, and the centre too.", "The shares of the highest filled and the lowest empty state are means over any states that are degenerate with them. Those within 0.3 eV can differ, since a flatter band nearby can outweigh that state.", "The rest of the states lies in shells that aren't named, such as most elements' outer s, or in no orbital, as between the atoms.", "The remaining notes are on the crystal's structure and ground state.", "In a crystal of molecules, the gap in r²SCAN+rVV10 was typically 35 to 45% narrower than by G₀W₀ in our tests."], "caution": "Some of these results are doubtful; see the notes after them.", "values": {"filled_shells": {"C 2p": {"electrons_per_atom": 2.7, "centre_eV": -5.03, "lower_mark_eV": -10.0, "upper_mark_eV": -0.8}, "H 1s": {"electrons_per_atom": 0.5, "centre_eV": -7.14, "lower_mark_eV": -10.3, "upper_mark_eV": -3.8}, "O 2p": {"electrons_per_atom": 4.8, "centre_eV": -3.97, "lower_mark_eV": -8.1, "upper_mark_eV": -1.4}, "N 2p": {"electrons_per_atom": 3.8, "centre_eV": -8.23, "lower_mark_eV": -10.1, "upper_mark_eV": -4.5}, "S 3p": {"electrons_per_atom": 1.5, "centre_eV": -7.0, "lower_mark_eV": -10.5, "upper_mark_eV": -4.5}}, "shares_within_0.3_eV_of_the_valence_band_top_percent": {"C 2p": 65, "O 2p": 33, "the rest": 1}, "shares_within_0.3_eV_of_the_conduction_band_bottom_percent": {"C 2p": 77, "O 2p": 18, "the rest": 4}, "shares_of_the_highest_filled_state_percent": {"C 2p": 64, "O 2p": 35, "the rest": 1}, "shares_of_the_lowest_empty_state_percent": {"C 2p": 80, "O 2p": 15, "the rest": 5}}, "structure": {"cell": {"a": 6.976, "b": 6.97, "c": 11.237, "alpha": 78.76, "beta": 79.6, "gamma": 78.31}, "sites": [["C", "2i", 0.0757, 0.1526, 0.2198], ["C", "2i", 0.1183, 0.2789, 0.1113], ["C", "2i", 0.122, 0.9465, 0.2235], ["C", "2i", 0.2087, 0.2014, 0.0046], ["C", "2i", 0.2116, 0.8676, 0.1194], ["C", "2i", 0.2558, 0.9932, 0.0092], ["C", "2i", 0.3493, 0.9122, 0.8978], ["H", "2i", 0.0057, 0.2125, 0.3024], ["H", "2i", 0.0803, 0.4383, 0.1067], ["H", "2i", 0.195, 0.4313, 0.6456], ["H", "2i", 0.2483, 0.7086, 0.1217], ["H", "2i", 0.3104, 0.2412, 0.8378], ["H", "2i", 0.3078, 0.5468, 0.535], ["H", "2i", 0.3433, 0.0626, 0.5927], ["H", "2i", 0.308, 0.4455, 0.313], ["H", "2i", 0.4568, 0.6758, 0.8306], ["H", "2i", 0.4148, 0.9115, 0.4201], ["H", "2i", 0.4728, 0.543, 0.6696], ["H", "2i", 0.4778, 0.144, 0.3875], ["O", "2i", 0.0644, 0.5935, 0.3284], ["O", "2i", 0.1023, 0.1271, 0.5672], ["O", "2i", 0.2482, 0.3264, 0.901], ["O", "2i", 0.2525, 0.7596, 0.424], ["O", "2i", 0.3296, 0.4465, 0.6076], ["O", "2i", 0.3858, 0.0217, 0.7983], ["O", "2i", 0.3912, 0.7181, 0.9112], ["O", "2i", 0.4454, 0.3758, 0.303], ["N", "2i", 0.4894, 0.0015, 0.5646], ["S", "2i", 0.078, 0.7836, 0.3622]], "relaxed_in": "r²SCAN+rVV10", "starting_structure": "a measured one from the Crystallography Open Database"}, "ground_state": {"method": "r²SCAN+rVV10", "program": "our DFT code", "energy_above_hull_meV_per_atom": 138, "magnetic_order": "none"}, "notes_on_the_results": {"notes": ["What a shell has below the lowest energy that is counted, as in the 2s bands of N, O and F, is left out, so its count can be short. That limit may run through a band here, so the marks and centres of H 1s, N 2p and S 3p may depend on it.", "The remaining notes are on the crystal's structure and ground state.", "Its volume ends 6% smaller than in the measured structure from which it began. The calculation leaves out thermal and zero-point expansion."]}, "run_times": {"this_property": ["Our DFT code, r²SCAN+rVV10 single point with density of states (58 atoms, 48 k-points, 360-point k-mesh for the density of states): 2.2 min on 16 vCPUs (Intel Xeon)."]}}